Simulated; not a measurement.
{"formula": "Sr3Fe2O5Br2", "space_group": "I4/mmm", "property": "orbital make-up of the electronic states", "method": {"name": "r²SCAN+U+rVV10 (U = 2.5 eV on Fe), with Löwdin's projections of the states", "program": "our DFT code", "known_error": "In our tests on eleven compounds of Cr to Ni, VASP's U, which acts on other orbitals than our DFT code's, gave the d states 1 to 9 points more of the valence edge, in one made the lowest empty state another band's, and moved the d states' centre up by up to 0.4 eV and the anion's p down by up to 0.6 in the five where those were compared, while another choice of orbitals often changes a share by 10 to 60% of itself."}, "notes": ["Our DFT code projects the states on free atoms' orbitals, made orthogonal by Löwdin's method, and our own script averages over energy, so counts and shares are approximate.", "A shell's centre is the mean energy of the middle 80% of its filled states, over all its element's atoms, and its marks are the means around their 10% and 90% points. Its count includes its share of the bonds, so a formally empty shell has one too.", "What a shell has below the lowest energy that is counted, as in the 2s bands of N, O and F, is left out, so its count can be short.", "Energies are from the valence-band top, and states are counted down to −12 eV. A shell may have gaps between its marks, so its centre is a mean and needn't be a level. Weight in a distant band can pull a mark far out, and the centre too.", "The U lowers the filled states of the shell that it acts on and raises the empty ones, so these figures depend on its size.", "The shares of the highest filled and the lowest empty state are means over any states that are degenerate with them. Those within 0.3 eV can differ, since a flatter band nearby can outweigh that state.", "The rest of the states lies in shells that aren't named, such as most elements' outer s, or in no orbital, as between the atoms. Most metals' empty p shells aren't projected on, so their neighbours' counts and shares take in part of that weight.", "The empty d shell of Sr is projected on for the shares, and not for the counts.", "The d shell of Sr is wide enough to take in part of the neighbours' states, so its weight in the filled states can be too high.", "These states are calculated without spin–orbit coupling, which would split Br 4p.", "The remaining notes are on the crystal's structure and ground state.", "In our tests on oxides, the gap in r²SCAN with a U missed measured ones by 0.5 eV on average, and was about as often too wide as too narrow.", "r²SCAN+U+rVV10 can choose the wrong magnetic order, or give one to a crystal that really has none."], "structure": {"cell": {"a": 3.956, "c": 25.349}, "sites": [["Sr", "2a", 0, 0, 0], ["Sr", "4e", 0, 0, 0.1457], ["Fe", "4e", 0, 0, 0.4261], ["O", "2b", 0, 0, 0.5], ["O", "8g", 0, 0.5, 0.0836], ["Br", "4e", 0, 0, 0.3]], "relaxed_in": "r²SCAN+U+rVV10 (U = 2.5 eV on Fe)", "starting_structure": "a measured one from the Crystallography Open Database"}, "values": {"filled_shells": {"Fe 3d": {"electrons_per_atom": 5.7, "centre_eV": -5.44, "lower_mark_eV": -6.6, "upper_mark_eV": -1.6}, "O 2p": {"electrons_per_atom": 5.3, "centre_eV": -2.39, "lower_mark_eV": -5.2, "upper_mark_eV": -0.9}, "Br 4p": {"electrons_per_atom": 5.7, "centre_eV": -2.29, "lower_mark_eV": -3.4, "upper_mark_eV": -1.3}}, "shares_within_0.3_eV_of_the_valence_band_top_percent": {"O 2p": 74, "Fe 3d": 21, "Br 4p": 2, "Sr 4d": 1, "the rest": 3}, "shares_within_0.3_eV_of_the_conduction_band_bottom_percent": {"Fe 3d": 86, "O 2p": 10, "Sr 4d": 2, "the rest": 2}, "shares_of_the_highest_filled_state_percent": {"O 2p": 76, "Fe 3d": 20, "Br 4p": 1, "the rest": 3}, "shares_of_the_lowest_empty_state_percent": {"Fe 3d": 87, "O 2p": 8, "Sr 4d": 1, "the rest": 3}}, "ground_state": {"method": "r²SCAN+U+rVV10", "program": "our DFT code", "energy_above_hull_meV_per_atom": 0, "magnetic_order": "antiferromagnetic"}, "run_times": {"this_property": ["Our DFT code, r²SCAN+U+rVV10 single point with density of states, 2 runs (24 atoms, 5×5×5 k-mesh, 10×10×10 k-mesh for the density of states, spin-polarised): 93 to 94 s each on 16 vCPUs (AMD EPYC).", "Of these, the runs added for the analysis of the shells (methods run: r²SCAN+U+rVV10) used 25 vCPU-minutes.", "Of these, the runs added for the analysis of the band edges (methods run: r²SCAN+U+rVV10) used 25 vCPU-minutes.", "A calculation may also rest on runs that weren't added for it."]}}